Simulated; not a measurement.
{"formula": "CaGeCl4", "space_group": "C2", "property": "band gap", "method": {"name": "HSE06, without phonons or spin–orbit coupling, but for the values that name the coupling", "program": "dft"}, "notes": ["HSE06's band edges were sought on its k-mesh, at points where the ground state's bands lie at or near their edges, and where its own levels pointed to a narrower gap. So a place that symmetry doesn't fix is usually taken from those bands, and is only rough.", "Coordinates of k are in the reciprocal axes of the conventional cell."], "values": {"band_gap_eV": 4.21, "gap_type": "indirect", "valence_top_at": "near k = (0, 0.4, 0)", "conduction_bottom_at": "zone-boundary point k = (1, 0, 0)", "least_direct_gap_eV": 4.6, "least_direct_gap_at": "zone-boundary point k = (1, 0, −0.5)", "band_gap_with_spin_orbit_eV": 4.19}, "structure": {"cell": {"a": 13.297, "b": 4.095, "c": 6.868, "beta": 120.16}, "sites": [["Ca", "2a", 0, 0, 0], ["Ge", "2b", 0, 0.5414, 0.5], ["Cl", "4c", 0.1226, 0.5037, 0.9521], ["Cl", "4c", 0.1256, 0.9374, 0.4623]], "relaxed_in": "r²SCAN+rVV10", "starting_structure": "a calculated one from the Open Quantum Materials Database"}, "ground_state": {"method": "r²SCAN+rVV10", "program": "dft", "energy_above_hull_meV_per_atom": 52, "band_gap_eV": 3.54, "magnetic_order": "none"}, "notes_on_the_results": {"notes": ["The gap with spin–orbit coupling is HSE06's, less the 0.02 eV that the coupling takes from the gap in r²SCAN on this structure."], "on_the_method": {"known_error": "In our tests on ten ionic halides to which it gave 4 to 6 eV, HSE06 was 1.1 to 2.6 eV narrower than the measured band gap."}}, "run_times": {"this_property": ["HSE06 single point with band energies (6 atoms, 36 k-points, bands at 4 k-points): 6 s on 16 vCPUs (Intel Xeon).", "r²SCAN single point, 2 runs (6 atoms): 7 s (60 k-points) and 14 s (240 k-points) on 4 vCPUs (Intel Xeon).", "r²SCAN single point with band energies, 2 runs (6 atoms, 60 k-points): 9 s (bands at 18 k-points) and 21 s (bands at 110 k-points) on 4 vCPUs (Intel Xeon).", "r²SCAN+SOC single point with band energies (6 atoms, 60 k-points, with a search for the band edges over many further k-points): 31 s on 16 vCPUs (Intel Xeon).", "Together these used 13 vCPU-minutes.", "Of these, the runs added for a study of the band edges with spin–orbit coupling (methods run: r²SCAN, r²SCAN+SOC) used 12 vCPU-minutes.", "A calculation may also rest on runs that weren't added for it."]}}